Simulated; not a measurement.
{"material": "amorphous Mg₀.₇Ta₀.₃O₁.₄₅ on monolayer MoS₂", "family": "amorphous insulators on monolayer channels", "design": {"channel": "MoS2", "host": "Mg", "guest": "Ta", "share": 0.3, "nitrogen": 0}, "what": "one periodic stack of amorphous Mg₀.₇Ta₀.₃O₁.₄₅ and monolayer MoS₂, with two interfaces", "formula": "Mg37Mo12Ta16H8O81S24", "method": "A stack is periodic, with one perfect trigonal prismatic sheet of 12 formula units between the two faces of a film of the insulator. The film was melted and quenched alone by the learned potential PET-MAD, with every mass set to 25 u, and four hydrogens on each face, which extra anions balance (two H₂O in an oxide). Restraints kept it within 21 Å, the anions apart, and each hydrogen on an anion near its face. That potential, with D3's dispersion, laid the sheet on the film and set the stack's height. Then r²SCAN+rVV10 relaxed its atoms for up to about eight steps at Γ, and r²SCAN at one other k-point lined up the sheet and the film's middle by the potentials at their atoms. The insulator's edges are medians over 6 cells of the glass alone, which PET-MAD quenched and r²SCAN relaxed. They are from PBE0 with 1/ε∞ of exact exchange, in one snapshot of PET-MAD's zero-point and 300 K vibrations. The sheet is cut from the 2H crystal, as r²SCAN+rVV10 relaxes that. Its edges are the free sheet's in HSE06, each moved as spin–orbit coupling moves r²SCAN's. The code is our DFT code, but for the crystal, the spin–orbit shifts and the glass's ε∞, which are VASP's.", "check_against_measurements": {"summary": "This method failed its check, against 20 barriers for holes by photoemission on MoS₂ and WS₂ of one or more layers. A change of insulator was 1.31 eV off (root mean square), where 0.5 was allowed and predicting no change gives 1.28. The values were 1.0 eV off, and the worst, one each of TiO₂ and ZnO, 2.5 eV. Three changes of channel on silica were 0.95 eV off, against 0.57. Six conduction edges by internal photoemission were from 0.4 eV too low to 1.4 eV too high. These figures are from before hydrogen was tethered to the anions in the melt. The channel's gap, which the barrier for electrons subtracts, is unchecked, as are the density, the permittivity and the bonds.", "properties": {}}, "caveats": ["The barriers rest on the dipoles of the film's faces, which the potential and the assumed amount of hydrogen set, and the standard errors leave that out. The potential feels no long-range field, and nothing keeps a film unpolarised. So a stack's barriers are for the film's middle, between faces whose own can differ by 2 eV. An insulator that is grown on a sheet may meet it quite differently, and its screening of the sheet's gap isn't included.", "A stack has a gap if r²SCAN gives it over 0.3 eV at its one k-point. The others are averaged in, and the mean is unsound if they are the majority.", "By our own rule, a cell is partly crystallised if its cations' strongest Bragg peak is over half a perfect crystal's. Glassy ones have 0.15 to 0.4 of it, and some lie between.", "The hybrid's gaps of these glasses can miss those of real films by about 2 eV either way. Silica's is 9.9 eV against a measured 8.9 (Afanas'ev and Stesmans, 2000).", "The quick quench leaves defects in some films, such as molecules of water, or silicon with under four anions."], "this_stack": {"electron_barrier_ev": 2.831, "hole_barrier_ev": 1.324, "r2scan_gap_at_one_k_point_ev": 1.802}, "mean_of_all_stacks": {"electron_barrier_ev": 2.733, "hole_barrier_ev": 1.422, "percent_with_a_gap": 100.0}, "partly_crystallised": false, "strongest_bragg_peak_of_the_cations": 0.21, "closest_pair_across_without_hydrogen": {"atoms": "S–O", "angstrom": 3.07}, "hydrogens_on_no_anion": 0, "oxygens_with_two_or_more_hydrogens": 1, "quench_ps": 14.1, "structure_from_learned_potential": {"lattice_angstrom": [[11.0, 0.0, 0.0], [-5.5, 9.526, 0.0], [0.0, 0.0, 25.267]], "sites_fractional": [["Mo", 0.1454, 0.6548, 0.064], ["S", 0.8133, 0.3214, 0.0038], ["S", 0.8123, 0.3216, 0.1259], ["Mo", 0.3103, 0.987, 0.0633], ["S", 0.978, 0.655, 0.0028], ["S", 0.9799, 0.6567, 0.1256], ["Mo", 0.1443, 0.1543, 0.0638], ["S", 0.8112, 0.822, 0.0036], ["S", 0.8133, 0.8228, 0.1266], ["Mo", 0.3114, 0.4885, 0.0644], ["S", 0.9775, 0.1548, 0.0031], ["S", 0.98, 0.1556, 0.1263], ["Mo", 0.478, 0.8215, 0.0647], ["S", 0.1447, 0.4877, 0.0028], ["S", 0.1455, 0.4894, 0.1261], ["Mo", 0.4775, 0.3222, 0.0641], ["S", 0.1442, 0.9877, 0.0021], ["S", 0.1456, 0.9887, 0.1254], ["Mo", 0.6454, 0.6563, 0.0656], ["S", 0.3113, 0.3219, 0.0023], ["S", 0.3098, 0.3205, 0.1252], ["Mo", 0.8123, 0.9887, 0.0652], ["S", 0.4799, 0.6559, 0.0034], ["S", 0.4775, 0.6552, 0.1265], ["Mo", 0.645, 0.1544, 0.0644], ["S", 0.3124, 0.8211, 0.0024], ["S", 0.3106, 0.8218, 0.1251], ["Mo", 0.8121, 0.4887, 0.0648], ["S", 0.4792, 0.1557, 0.0025], ["S", 0.4749, 0.154, 0.1245], ["Mo", 0.9786, 0.8222, 0.0643], ["S", 0.6452, 0.4912, 0.004], ["S", 0.6445, 0.4878, 0.1265], ["Mo", 0.9795, 0.3215, 0.0649], ["S", 0.6456, 0.988, 0.0035], ["S", 0.6443, 0.9883, 0.1266], ["O", 0.5154, 0.3865, 0.4095], ["O", 0.7489, 0.6408, 0.8222], ["Ta", 0.485, 0.3419, 0.4863], ["O", 0.2019, 0.1476, 0.8118], ["Ta", 0.9826, 0.3839, 0.5074], ["O", 0.6407, 0.7511, 0.6904], ["Mg", 0.7097, 0.273, 0.8408], ["Mg", 0.6896, 0.2037, 0.4812], ["O", 0.0424, 0.1055, 0.6908], ["O", 0.5533, 0.4823, 0.6542], ["Mg", 0.7778, 0.4551, 0.5424], ["O", 0.5184, 0.7562, 0.5168], ["O", 0.8594, 0.4481, 0.804], ["Ta", 0.6572, 0.1676, 0.7066], ["Mg", 0.7982, 0.4059, 0.3875], ["O", 0.7301, 0.3485, 0.6801], ["O", 0.3835, 0.3469, 0.7544], ["O", 0.8323, 0.9563, 0.7632], ["O", 0.4804, 0.163, 0.7241], ["O", 0.3096, 0.9428, 0.5148], ["O", 0.6387, 0.9013, 0.3244], ["O", 0.3578, 0.2319, 0.3242], ["O", 0.0143, 0.8314, 0.7887], ["O", 0.0682, 0.0796, 0.5831], ["O", 0.7994, 0.1265, 0.2641], ["Ta", 0.6458, 0.6934, 0.4878], ["Mg", 0.2017, 0.973, 0.4537], ["O", 0.8761, 0.1909, 0.4897], ["Mg", 0.0326, 0.0192, 0.7678], ["Mg", 0.9132, 0.0501, 0.4513], ["O", 0.7143, 0.1707, 0.7746], ["O", 0.5254, 0.2696, 0.8334], ["O", 0.1911, 0.3741, 0.6446], ["O", 0.3941, 0.3805, 0.2374], ["O", 0.8685, 0.1083, 0.3841], ["O", 0.4611, 0.5356, 0.3326], ["O", 0.4351, 0.493, 0.4858], ["Mg", 0.4111, 0.1108, 0.5636], ["O", 0.0583, 0.2898, 0.7635], ["O", 0.3153, 0.8109, 0.7185], ["Ta", 0.1521, 0.1083, 0.3564], ["Mg", 0.3952, 0.9294, 0.6513], ["Ta", 0.3855, 0.1886, 0.7865], ["O", 0.7214, 0.1088, 0.8696], ["Mg", 0.0661, 0.5403, 0.2924], ["Ta", 0.199, 0.8538, 0.7636], ["Ta", 0.0307, 0.2815, 0.6914], ["O", 0.2087, 0.4904, 0.2765], ["Ta", 0.136, 0.7588, 0.5549], ["O", 0.2087, 0.3183, 0.3759], ["Ta", 0.4777, 0.1908, 0.3735], ["O", 0.4125, 0.7572, 0.6339], ["Mg", 0.2334, 0.3405, 0.802], ["O", 0.3377, 0.2453, 0.5341], ["O", 0.9961, 0.5786, 0.5244], ["O", 0.6334, 0.3537, 0.3264], ["O", 0.5008, 0.0588, 0.3298], ["O", 0.0843, 0.458, 0.4413], ["O", 0.553, 0.8014, 0.7852], ["O", 0.4982, 0.9175, 0.4246], ["Mg", 0.0489, 0.4665, 0.7845], ["O", 0.1973, 0.4783, 0.8334], ["Mg", 0.3833, 0.4746, 0.4051], ["Ta", 0.4777, 0.7647, 0.7165], ["O", 0.6826, 0.7013, 0.5782], ["Mg", 0.207, 0.2812, 0.5758], ["Ta", 0.136, 0.0274, 0.6421], ["O", 0.1064, 0.6548, 0.6181], ["O", 0.9902, 0.9355, 0.3344], ["O", 0.2368, 0.9369, 0.6112], ["Mg", 0.883, 0.9026, 0.5675], ["O", 0.5839, 0.9674, 0.6951], ["Mg", 0.0194, 0.3117, 0.3809], ["O", 0.6953, 0.5485, 0.4954], ["Mg", 0.1755, 0.6521, 0.4073], ["Mg", 0.5241, 0.2905, 0.6569], ["Ta", 0.4434, 0.8776, 0.4933], ["O", 0.4005, 0.1578, 0.447], ["O", 0.8088, 0.8695, 0.4904], ["O", 0.1507, 0.4008, 0.5365], ["Ta", 0.7355, 0.6482, 0.6443], ["Ta", 0.8812, 0.6243, 0.7842], ["O", 0.1133, 0.1911, 0.2936], ["Mg", 0.5087, 0.7321, 0.364], ["Mg", 0.3694, 0.4198, 0.686], ["O", 0.3282, 0.9838, 0.8085], ["Mg", 0.7112, 0.004, 0.8054], ["O", 0.7275, 0.409, 0.9023], ["O", 0.912, 0.4861, 0.2426], ["O", 0.0963, 0.7705, 0.4353], ["O", 0.0343, 0.4588, 0.6958], ["O", 0.3461, 0.6347, 0.414], ["O", 0.1467, 0.7122, 0.3344], ["Mg", 0.3073, 0.8924, 0.3175], ["O", 0.6028, 0.2023, 0.2368], ["O", 0.0975, 0.0723, 0.4302], ["Mg", 0.5848, 0.0025, 0.2682], ["O", 0.9255, 0.3879, 0.3389], ["O", 0.266, 0.7064, 0.5149], ["O", 0.8353, 0.6031, 0.3859], ["Mg", 0.9093, 0.6297, 0.4616], ["O", 0.0916, 0.6609, 0.7835], ["O", 0.8271, 0.4049, 0.4674], ["Mg", 0.9119, 0.4734, 0.6407], ["O", 0.8102, 0.557, 0.6084], ["Mg", 0.8132, 0.9644, 0.6785], ["Mg", 0.5803, 0.8022, 0.5946], ["O", 0.758, 0.9714, 0.602], ["O", 0.1793, 0.9741, 0.7145], ["O", 0.8611, 0.3371, 0.5741], ["O", 0.3077, 0.2037, 0.6419], ["Mg", 0.6436, 0.5403, 0.3614], ["O", 0.0116, 0.8193, 0.5392], ["O", 0.5396, 0.123, 0.6254], ["O", 0.913, 0.8492, 0.6452], ["Mg", 0.729, 0.1302, 0.5911], ["Mg", 0.7097, 0.7542, 0.7708], ["O", 0.5915, 0.2847, 0.5289], ["O", 0.6476, 0.2072, 0.4068], ["O", 0.3435, 0.5737, 0.7153], ["O", 0.8092, 0.6292, 0.7175], ["O", 0.389, 0.8708, 0.2521], ["Mg", 0.8525, 0.0118, 0.3162], ["Mg", 0.5018, 0.2983, 0.2631], ["O", 0.5863, 0.034, 0.528], ["O", 0.6255, 0.6879, 0.415], ["Mg", 0.7841, 0.3147, 0.28], ["Mg", 0.0118, 0.7701, 0.3639], ["Mg", 0.2897, 0.5523, 0.4891], ["O", 0.8369, 0.177, 0.6725], ["Mg", 0.2214, 0.5905, 0.6555], ["Mg", 0.6587, 0.0446, 0.3776], ["O", 0.2597, 0.0078, 0.3683], ["Ta", 0.2904, 0.3867, 0.2936], ["H", 0.9112, 0.5189, 0.2077], ["H", 0.3504, 0.7904, 0.2294], ["H", 0.853, 0.1551, 0.2317], ["H", 0.613, 0.201, 0.199], ["H", 0.6851, 0.4582, 0.8854], ["H", 0.7156, 0.0821, 0.906], ["H", 0.8161, 0.4809, 0.916], ["H", 0.2564, 0.5601, 0.8538]]}, "structure_after_r2scan": {"lattice_angstrom": [[11.0, 0.0, 0.0], [-5.5, 9.526, 0.0], [0.0, 0.0, 25.267]], "sites_fractional": [["Mo", 0.0952, 0.6219, 0.064], ["S", 0.7614, 0.2881, 0.0025], ["S", 0.7632, 0.2904, 0.1249], ["Mo", 0.2609, 0.9551, 0.0642], ["S", 0.9288, 0.6233, 0.0024], ["S", 0.928, 0.623, 0.1251], ["Mo", 0.0951, 0.1225, 0.064], ["S", 0.7603, 0.789, 0.0028], ["S", 0.7621, 0.7898, 0.1265], ["Mo", 0.2615, 0.4555, 0.0645], ["S", 0.9278, 0.1218, 0.0024], ["S", 0.9291, 0.1231, 0.1262], ["Mo", 0.4279, 0.7887, 0.0649], ["S", 0.0956, 0.4555, 0.0022], ["S", 0.0951, 0.4557, 0.1262], ["Mo", 0.4275, 0.2891, 0.0645], ["S", 0.095, 0.9559, 0.0021], ["S", 0.0948, 0.956, 0.126], ["Mo", 0.5946, 0.6224, 0.0651], ["S", 0.2617, 0.2895, 0.0024], ["S", 0.2605, 0.2883, 0.1262], ["Mo", 0.7614, 0.956, 0.0647], ["S", 0.4285, 0.6226, 0.0031], ["S", 0.4274, 0.6217, 0.127], ["Mo", 0.5942, 0.1221, 0.0644], ["S", 0.2622, 0.7888, 0.0025], ["S", 0.2601, 0.7882, 0.1262], ["Mo", 0.7608, 0.4558, 0.0637], ["S", 0.4278, 0.1225, 0.0024], ["S", 0.4263, 0.1216, 0.126], ["Mo", 0.9282, 0.7902, 0.064], ["S", 0.5934, 0.4563, 0.0028], ["S", 0.5951, 0.455, 0.1265], ["Mo", 0.9293, 0.2892, 0.0641], ["S", 0.5943, 0.9552, 0.003], ["S", 0.5949, 0.9563, 0.1267], ["O", 0.5277, 0.392, 0.4091], ["O", 0.7617, 0.648, 0.8207], ["Ta", 0.4962, 0.3476, 0.4859], ["O", 0.2142, 0.1567, 0.8134], ["Ta", 0.9986, 0.3945, 0.5079], ["O", 0.6566, 0.7607, 0.6932], ["Mg", 0.7227, 0.2877, 0.8412], ["Mg", 0.7053, 0.2114, 0.4811], ["O", 0.0569, 0.1147, 0.6915], ["O", 0.5669, 0.4931, 0.6558], ["Mg", 0.7895, 0.4617, 0.5422], ["O", 0.5285, 0.7626, 0.5154], ["O", 0.8753, 0.4584, 0.8045], ["Ta", 0.6702, 0.1774, 0.7072], ["Mg", 0.8106, 0.4131, 0.3877], ["O", 0.7426, 0.3568, 0.6795], ["O", 0.3942, 0.3549, 0.7551], ["O", 0.847, 0.969, 0.7652], ["O", 0.4944, 0.1755, 0.7255], ["O", 0.3236, 0.9549, 0.5164], ["O", 0.6471, 0.9049, 0.3241], ["O", 0.3696, 0.2383, 0.3236], ["O", 0.0273, 0.8409, 0.7887], ["O", 0.0803, 0.088, 0.5836], ["O", 0.8082, 0.1303, 0.2646], ["Ta", 0.6575, 0.6995, 0.4867], ["Mg", 0.2135, 0.9812, 0.4542], ["O", 0.8933, 0.2019, 0.489], ["Mg", 0.0465, 0.0294, 0.7686], ["Mg", 0.9256, 0.0578, 0.4511], ["O", 0.7245, 0.1814, 0.7757], ["O", 0.5361, 0.2798, 0.8355], ["O", 0.2055, 0.3822, 0.6457], ["O", 0.4034, 0.3827, 0.2348], ["O", 0.8772, 0.1122, 0.3838], ["O", 0.4709, 0.5376, 0.3313], ["O", 0.4498, 0.5013, 0.4847], ["Mg", 0.4157, 0.1222, 0.5667], ["O", 0.0712, 0.2987, 0.7645], ["O", 0.3308, 0.8234, 0.719], ["Ta", 0.1644, 0.1153, 0.3551], ["Mg", 0.4085, 0.9367, 0.6513], ["Ta", 0.3977, 0.1974, 0.7879], ["O", 0.7398, 0.1265, 0.8713], ["Mg", 0.0761, 0.5432, 0.2923], ["Ta", 0.2142, 0.865, 0.7639], ["Ta", 0.044, 0.2904, 0.6922], ["O", 0.2216, 0.4982, 0.2732], ["Ta", 0.1482, 0.7668, 0.555], ["O", 0.2166, 0.3232, 0.3736], ["Ta", 0.4891, 0.1965, 0.3734], ["O", 0.4277, 0.7651, 0.6344], ["Mg", 0.2454, 0.3495, 0.8033], ["O", 0.3464, 0.2522, 0.5325], ["O", 0.0079, 0.5868, 0.5242], ["O", 0.6449, 0.3597, 0.3258], ["O", 0.5134, 0.0662, 0.3283], ["O", 0.0978, 0.4667, 0.4413], ["O", 0.5666, 0.8141, 0.7866], ["O", 0.502, 0.9276, 0.4246], ["Mg", 0.064, 0.4768, 0.7848], ["O", 0.2109, 0.4884, 0.8351], ["Mg", 0.391, 0.4769, 0.404], ["Ta", 0.4929, 0.7753, 0.7174], ["O", 0.6944, 0.7095, 0.5784], ["Mg", 0.2197, 0.2898, 0.5761], ["Ta", 0.1471, 0.0339, 0.6424], ["O", 0.1192, 0.6607, 0.6177], ["O", 0.0025, 0.9425, 0.3334], ["O", 0.2462, 0.9405, 0.6126], ["Mg", 0.8954, 0.9108, 0.5674], ["O", 0.5966, 0.9773, 0.6953], ["Mg", 0.0275, 0.3166, 0.3825], ["O", 0.7089, 0.5572, 0.4953], ["Mg", 0.1903, 0.6608, 0.4071], ["Mg", 0.5371, 0.3004, 0.6579], ["Ta", 0.456, 0.8893, 0.4939], ["O", 0.4103, 0.1637, 0.4462], ["O", 0.82, 0.877, 0.49], ["O", 0.1675, 0.4138, 0.5371], ["Ta", 0.7496, 0.6572, 0.6439], ["Ta", 0.8971, 0.6342, 0.783], ["O", 0.1277, 0.1974, 0.2908], ["Mg", 0.5194, 0.7335, 0.3622], ["Mg", 0.3842, 0.433, 0.6875], ["O", 0.3412, 0.9936, 0.8099], ["Mg", 0.7257, 0.0182, 0.8067], ["O", 0.7434, 0.4342, 0.9008], ["O", 0.922, 0.4833, 0.2414], ["O", 0.1101, 0.7793, 0.435], ["O", 0.0485, 0.468, 0.6962], ["O", 0.3591, 0.6399, 0.4127], ["O", 0.158, 0.7174, 0.3336], ["Mg", 0.3198, 0.8979, 0.3172], ["O", 0.6091, 0.205, 0.2357], ["O", 0.1095, 0.0798, 0.4287], ["Mg", 0.5937, 0.0054, 0.2675], ["O", 0.9361, 0.3923, 0.3389], ["O", 0.2785, 0.7171, 0.5147], ["O", 0.8482, 0.6099, 0.3854], ["Mg", 0.9223, 0.6368, 0.461], ["O", 0.1067, 0.6716, 0.7836], ["O", 0.8395, 0.412, 0.4672], ["Mg", 0.9255, 0.4834, 0.641], ["O", 0.8233, 0.5659, 0.6076], ["Mg", 0.8275, 0.9733, 0.679], ["Mg", 0.5932, 0.8116, 0.5929], ["O", 0.771, 0.9798, 0.6029], ["O", 0.1958, 0.9881, 0.7159], ["O", 0.8735, 0.3444, 0.574], ["O", 0.3229, 0.2088, 0.6394], ["Mg", 0.6559, 0.5472, 0.3617], ["O", 0.0263, 0.8302, 0.539], ["O", 0.5509, 0.131, 0.626], ["O", 0.9258, 0.8585, 0.6459], ["Mg", 0.7408, 0.1383, 0.5918], ["Mg", 0.7226, 0.7676, 0.7733], ["O", 0.6015, 0.2908, 0.5289], ["O", 0.6591, 0.2135, 0.4065], ["O", 0.3562, 0.5848, 0.7166], ["O", 0.8301, 0.6355, 0.7154], ["O", 0.3986, 0.8691, 0.2517], ["Mg", 0.8602, 0.0133, 0.3167], ["Mg", 0.5115, 0.3024, 0.2632], ["O", 0.6042, 0.042, 0.5279], ["O", 0.6391, 0.6944, 0.4137], ["Mg", 0.7908, 0.3174, 0.2814], ["Mg", 0.0245, 0.7767, 0.3635], ["Mg", 0.3078, 0.5653, 0.4893], ["O", 0.8501, 0.1856, 0.6737], ["Mg", 0.2354, 0.5983, 0.6552], ["Mg", 0.6668, 0.0487, 0.3772], ["O", 0.2724, 0.015, 0.3673], ["Ta", 0.3, 0.3916, 0.291], ["H", 0.9163, 0.5233, 0.2085], ["H", 0.3616, 0.7764, 0.2374], ["H", 0.8718, 0.1673, 0.2349], ["H", 0.6325, 0.2134, 0.1986], ["H", 0.7067, 0.4847, 0.8807], ["H", 0.7388, 0.1028, 0.9078], ["H", 0.8359, 0.5054, 0.9121], ["H", 0.2745, 0.5751, 0.8521]]}, "definitions": "The barrier for holes is the channel's valence edge less the insulator's, and that for electrons is the insulator's conduction edge less the channel's. By our own rule, the glass's valence edge passes over one filled level for every 20 anions, which in oxides usually puts it 0.2 to 0.7 eV under the highest, and with nitrogen can put it further. Its conduction edge passes over up to as many empty levels that are spread over fewer than ten atoms.", "run_times": ["r²SCAN and HSE06 on the channel in our DFT code, 2 runs (3 to 12 atoms): 8 to 30 s each on 16 vCPUs (AMD EPYC, Intel Xeon).", "melt, quench and vibrations of the glass with PET-MAD, 6 runs (115 atoms): 2,219 to 2,625 s each on 4 vCPUs (AMD EPYC).", "r²SCAN relaxation of the glass in our DFT code, 6 runs (115 atoms): 159 to 523 s each on 16 vCPUs (AMD EPYC).", "levels of the glass in our DFT code, once with HSE06 and twice with dielectric-dependent PBE0, 6 runs (115 atoms): 299 to 588 s each on 16 vCPUs (AMD EPYC).", "melt and quench of the film with PET-MAD, 16 runs (142 atoms): 859 to 3,323 s each on 4 vCPUs (AMD EPYC, Intel Xeon).", "relaxation of the sheet on the film with PET-MAD and D3, 16 runs (178 atoms): 377 to 754 s each on 4 vCPUs (AMD EPYC, Intel Xeon).", "r²SCAN+rVV10 relaxation of the stack in our DFT code, 16 runs (178 atoms): 63 to 123 s each on 16 vCPUs (AMD EPYC)."]}